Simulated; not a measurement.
{"series": "β-Hydride elimination from NEtMe in Sn(NEtMe)Z3, in the gas", "what_changes": "the ligand Z, which stays", "about": "These values are gathered from the members' own records, and the series may have further members that aren't given here. A pair of members is compared in the methods that have both. The methods disagree on it if two put it in opposite orders, each by more than any stated margin, and it's otherwise too close to tell if one is within that margin. Signs are counted likewise. A percentage is null where the mean size is within the margin. Agreement between methods doesn't show that they're right.", "quantities": [{"quantity": "the reaction's enthalpy at 298 K, in kJ/mol", "methods_and_checks": ["Single points, in Gaussian bases, on PBE0-D3(BJ) structures, with shared vibrational and spin–orbit terms. CCSD(T) is in a triple-zeta basis, with MP2's correction to quadruple zeta. A member may never have been made. The check that follows covers only the members that are marked as within it. On 16 measured enthalpies of reductive elimination (of H2, CH4, SiH4 or a halogen, mostly from groups 13 and 14), ωB97M-V is off by a mean of 11 kJ/mol (3.7%), and passes the marks that were set beforehand."], "members": [{"member": "SnH3(NEtMe) (Z = H)", "ωB97M-V": 58.0, "PBE0-D3(BJ)": 64.2, "r²SCAN-D4": 57.4, "ωB97M(2)": 60.7, "CCSD(T)": 60.1}, {"member": "SnMe3(NEtMe) (Z = Me)", "ωB97M-V": 71.6, "PBE0-D3(BJ)": 76.2, "r²SCAN-D4": 70.2, "ωB97M(2)": 73.6, "CCSD(T)": 73.8}, {"member": "SnCl3(NEtMe) (Z = Cl)", "ωB97M-V": 80.9, "PBE0-D3(BJ)": 87.8, "r²SCAN-D4": 82.7, "ωB97M(2)": 85.6, "CCSD(T)": 84.7}, {"member": "Sn(NEtMe)4 (Z = NEtMe, ethylmethylamido)", "ωB97M-V": 80.0, "PBE0-D3(BJ)": 82.9, "r²SCAN-D4": 76.4, "ωB97M(2)": 81.1}], "agreement": {"margin": 4.0, "all methods": {"on_each_member's_sign": {"agree": 4, "disagree": 0}, "on_each_pair's_order": {"agree": 5, "disagree": 0, "too_close_to_tell": 1}}, "PBE0-D3(BJ) against ωB97M-V": {"on_each_member's_sign": {"agree": 4, "disagree": 0}, "on_each_pair's_order": {"agree": 5, "disagree": 0, "too_close_to_tell": 1}, "mean_difference": 5.15, "mean_absolute_difference_as_percent_of_the_mean_size": 7.1, "mean_absolute_difference_in_changes_between_members_as_percent_of_their_mean_size": 17.6}, "r²SCAN-D4 against ωB97M-V": {"on_each_member's_sign": {"agree": 4, "disagree": 0}, "on_each_pair's_order": {"agree": 5, "disagree": 0, "too_close_to_tell": 1}, "mean_difference": -0.95, "mean_absolute_difference_as_percent_of_the_mean_size": 2.5, "mean_absolute_difference_in_changes_between_members_as_percent_of_their_mean_size": 22.0}, "ωB97M(2) against ωB97M-V": {"on_each_member's_sign": {"agree": 4, "disagree": 0}, "on_each_pair's_order": {"agree": 5, "disagree": 0, "too_close_to_tell": 1}, "mean_difference": 2.62, "mean_absolute_difference_as_percent_of_the_mean_size": 3.6, "mean_absolute_difference_in_changes_between_members_as_percent_of_their_mean_size": 14.9}, "CCSD(T) against ωB97M-V": {"on_each_member's_sign": {"agree": 3, "disagree": 0}, "on_each_pair's_order": {"agree": 3, "disagree": 0}, "mean_difference": 2.7, "mean_absolute_difference_as_percent_of_the_mean_size": 3.8, "mean_absolute_difference_in_changes_between_members_as_percent_of_their_mean_size": 7.4}}}, {"quantity": "the saddle point's enthalpy over the separate reactants at 298 K, in kJ/mol", "methods_and_checks": ["Single points, in Gaussian bases, on PBE0-D3(BJ) structures, with shared vibrational and spin–orbit terms. CCSD(T) is in a triple-zeta basis, with MP2's correction to quadruple zeta. A member may never have been made. The check that follows covers only the members that are marked as within it. A check on 9 measured activation energies (of β-hydride elimination from alkyls of B, Al and Ga, and of the decay of SiH4, Si2H6 and GeH4) missed its marks, as only 5 gave a saddle in PBE0. With ωB97M-V added for such saddles, 9 of the same cases give one, and ωB97M-V is off by a mean of 10 kJ/mol (6.3%), and most on Si2H6, whose saddle lies under its products. Its changes between like molecules are 83% off, and too few are clear for a verdict."], "members": [{"member": "SnH3(NEtMe) (Z = H)", "ωB97M-V": 249.9, "PBE0-D3(BJ)": 240.7, "r²SCAN-D4": 228.9, "ωB97M(2)": 254.9, "CCSD(T)": 253.7}, {"member": "SnMe3(NEtMe) (Z = Me)", "ωB97M-V": 243.1, "PBE0-D3(BJ)": 234.5, "r²SCAN-D4": 220.1, "ωB97M(2)": 246.7, "CCSD(T)": 245.9}, {"member": "SnCl3(NEtMe) (Z = Cl)", "ωB97M-V": 220.4, "PBE0-D3(BJ)": 211.8, "r²SCAN-D4": 198.6, "ωB97M(2)": 224.5, "CCSD(T)": 225.3}, {"member": "Sn(NEtMe)4 (Z = NEtMe, ethylmethylamido)", "ωB97M-V": 219.0, "PBE0-D3(BJ)": 209.4, "r²SCAN-D4": 192.7, "ωB97M(2)": 218.5}], "agreement": {"margin": 4.0, "all methods": {"on_each_member's_sign": {"agree": 4, "disagree": 0}, "on_each_pair's_order": {"agree": 5, "disagree": 0, "too_close_to_tell": 1}}, "PBE0-D3(BJ) against ωB97M-V": {"on_each_member's_sign": {"agree": 4, "disagree": 0}, "on_each_pair's_order": {"agree": 5, "disagree": 0, "too_close_to_tell": 1}, "mean_difference": -9.0, "mean_absolute_difference_as_percent_of_the_mean_size": 3.9, "mean_absolute_difference_in_changes_between_members_as_percent_of_their_mean_size": 3.1}, "r²SCAN-D4 against ωB97M-V": {"on_each_member's_sign": {"agree": 4, "disagree": 0}, "on_each_pair's_order": {"agree": 5, "disagree": 0, "too_close_to_tell": 1}, "mean_difference": -23.0, "mean_absolute_difference_as_percent_of_the_mean_size": 9.9, "mean_absolute_difference_in_changes_between_members_as_percent_of_their_mean_size": 14.8}, "ωB97M(2) against ωB97M-V": {"on_each_member's_sign": {"agree": 4, "disagree": 0}, "on_each_pair's_order": {"agree": 5, "disagree": 0, "too_close_to_tell": 1}, "mean_difference": 3.05, "mean_absolute_difference_as_percent_of_the_mean_size": 1.4, "mean_absolute_difference_in_changes_between_members_as_percent_of_their_mean_size": 14.7}, "CCSD(T) against ωB97M-V": {"on_each_member's_sign": {"agree": 3, "disagree": 0}, "on_each_pair's_order": {"agree": 3, "disagree": 0}, "mean_difference": 3.83, "mean_absolute_difference_as_percent_of_the_mean_size": 1.6, "mean_absolute_difference_in_changes_between_members_as_percent_of_their_mean_size": 7.1}}}]}